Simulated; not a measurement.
{"material": "amorphous SiO₂/largely crystalline HfO₂ with an oxide layer of 75% La and 25% Zr", "family": "dipole layers between amorphous silica and largely crystalline hafnia", "design": {"dopant": "La", "codopant": "Zr", "share": 25}, "added_cations_1e14_per_cm2": {"La": 5.44, "Zr": 1.81}, "method": "Learned potentials made this structure. NEP89 quenched the two films, and PET-MAD relaxed them, and then, with every mass set to 25 u, melted the middle of the stack at 5000 K, held it at 3200 K for 4.5 ps, cooled it to 1400 K in 9 ps and then to 100 K, and relaxed it. r²SCAN at 500 eV (PAW, Γ point, dipole correction) then relaxed it for up to 12 steps, towards 0.12 eV/Å. Atoms tagged 0 stayed where the potentials put them, and those tagged 2 moved as one body. The undoped stacks' and crystalline oxides' values were calculated beforehand in the DFT code, with the same PAW files. A threshold shift is the vacuum step of a blank, which is the same stack with a layer of HfO₂, less this stack's.", "check_against_measurements": "This method missed its check: for six elements, differences between mean shifts were 0.32 V off, where 0.25 was allowed and predicting no change gives 0.44. That supports a large change's direction, and not its size. The other quantities are unchecked. No measured shift was compared for Zr.", "limits": "There is no silicon channel, gate metal or fixed charge, and the layer was put at the interface by hand. The potentials have no explicit long-range electrostatics. PET-MAD's energies favour large dipoles more than r²SCAN's do, so it probably exaggerates differences between layers. The slab's free faces can set its gap. The melt's height is fixed by an assumed volume for each oxide, which the added thickness mostly repeats.", "note": "This is one small glass. Its step scatters from glass to glass by 0.6 to 1.2 V, depending on the layer, so only the mean of many is a prediction. A state's shares are as the DFT code divides it among the atoms, and another division would give other shares.", "zero_of_the_shifts": "The blank only adds HfO₂ to HfO₂, which should shift nothing, yet its vacuum step lies 0.26 ± 0.05 V from that of the stack with no layer, for an unknown cause. So the zero of these shifts is unsure by about that much, and those from the blank were mostly more negative than the measured ones.", "threshold_shift_of_all_cells_V": {"mean": -0.582, "standard_error": 0.071, "cells": 128, "mean_from_the_stack_with_no_layer": -0.317}, "r2SCAN": {"vacuum_step_hafnia_less_silica_eV": -0.594, "slab_gap_eV": 3.922, "highest_filled_state_shares": {"O": 0.96, "Si": 0.0, "Hf": 0.04, "Zr": 0.0, "La": 0.0}, "lowest_empty_state_shares": {"O": 0.3, "Si": 0.01, "Hf": 0.01, "Zr": 0.01, "La": 0.67}, "threshold_shift_V": -0.995, "largest_force_left_eV_per_angstrom": 0.107, "dopants": {"La": {"effective_coordination_number": 4.95, "oxygen_bond_angstrom": 2.399, "share_of_its_oxygens_on_Si": 0.54, "share_of_its_oxygens_on_Hf": 0.38}, "Zr": {"effective_coordination_number": 5.27, "oxygen_bond_angstrom": 2.05, "share_of_its_oxygens_on_Si": 0.45, "share_of_its_oxygens_on_Hf": 0.36}}, "Si_O_Si_bridges": 41, "oxygens_on_one_Si": 14, "O_O_bonds": 0}, "structure_from_the_learned_potentials": {"cell_angstrom": [10.5, 10.5, 29.0], "elements": "O Si O O Si O O O O O O O Si Si O O Si Si O O Si O O O O O O Si Si O Si Si O Si Si Si O Si O O O Si Si O O O O O Si Si O O Si Si O O O O O O Si O O O O Si O O O O Si O O O O Hf O O Hf O O O O O O O Hf O O O O O O Hf O O O O Hf O O O Hf Hf O O Hf Hf O O O O O O O O Hf O Hf O Hf Hf O Hf O Hf O Hf O Hf Hf O Hf O O Hf O Hf Hf O O Hf O Hf O O Zr O La O La La Zr O O O La O O O La O La O O", "tags": "111010100010011100000100100111111011000101011111000100100001010010110010122222112211112221212122112212111122211111121222122221212111212122211211111111111111111111111", "positions_angstrom": [[9.695, 2.618, 18.606], [5.016, 4.921, 11.703], [9.752, 0.429, 11.238], [10.174, 3.996, 5.046], [5.978, 0.182, 11.3], [6.128, 1.006, 5.524], [5.598, 1.1, 10.011], [4.032, 7.667, 8.148], [0.287, 7.834, 7.362], [8.171, 8.088, 7.712], [6.216, 9.099, 11.08], [9.475, 1.37, 5.438], [5.433, 10.312, 6.419], [3.41, 4.159, 9.381], [9.824, 8.508, 9.697], [7.988, 7.568, 12.208], [9.619, 8.668, 8.112], [2.504, 10.096, 6.68], [2.319, 4.42, 5.425], [2.261, 8.677, 5.878], [0.765, 8.012, 5.818], [6.955, 6.97, 9.78], [1.303, 0.606, 6.307], [10.314, 9.224, 5.207], [5.91, 3.823, 12.494], [5.412, 8.695, 6.101], [7.575, 3.194, 5.348], [1.243, 0.373, 17.413], [3.563, 9.583, 12.189], [3.048, 2.744, 10.083], [6.725, 7.543, 11.262], [8.524, 1.44, 11.058], [0.476, 2.006, 13.314], [4.936, 7.294, 6.844], [10.12, 3.311, 12.796], [0.786, 4.894, 10.545], [6.409, 2.52, 7.651], [6.594, 1.3, 8.712], [6.242, 6.45, 7.291], [3.896, 8.523, 13.336], [8.523, 5.543, 8.27], [0.492, 7.833, 10.592], [10.264, 0.127, 6.091], [8.031, 1.461, 9.489], [0.884, 3.963, 11.873], [3.617, 4.827, 12.543], [4.793, 4.699, 10.088], [5.61, 6.48, 11.908], [9.132, 2.937, 5.755], [0.816, 5.0, 5.679], [6.099, 10.469, 7.901], [2.199, 5.151, 9.862], [6.217, 2.586, 6.025], [9.75, 4.507, 8.144], [0.091, 6.289, 10.991], [9.269, 3.171, 7.359], [0.504, 5.069, 7.277], [4.152, 6.164, 5.967], [0.719, 6.55, 5.114], [3.623, 9.152, 10.605], [3.755, 4.588, 6.198], [2.309, 0.054, 12.61], [2.544, 9.824, 8.272], [3.454, 4.271, 7.761], [1.808, 7.731, 9.678], [7.463, 6.754, 8.283], [4.716, 0.336, 12.334], [10.275, 4.092, 9.59], [3.888, 0.28, 6.278], [4.923, 3.544, 5.699], [3.076, 8.573, 9.163], [9.679, 10.195, 7.554], [9.152, 0.627, 20.344], [2.799, 2.484, 21.934], [0.074, 2.476, 22.128], [4.204, 7.726, 22.424], [2.832, 0.727, 23.885], [8.083, 0.728, 23.885], [0.059, 7.779, 18.765], [4.133, 9.624, 18.155], [0.067, 5.972, 22.133], [8.077, 4.227, 23.899], [7.318, 6.142, 14.754], [9.245, 4.371, 20.335], [4.021, 4.287, 20.348], [4.209, 5.882, 18.28], [9.45, 4.223, 22.424], [2.827, 4.224, 23.894], [0.393, 0.721, 23.943], [9.366, 7.382, 15.997], [2.791, 5.97, 21.936], [6.661, 9.37, 17.963], [8.041, 5.97, 21.938], [7.732, 5.922, 19.85], [8.05, 2.486, 21.938], [0.074, 9.471, 22.125], [6.623, 0.688, 19.941], [3.994, 7.795, 20.041], [1.541, 2.475, 23.516], [8.08, 7.724, 23.889], [1.69, 3.996, 19.574], [5.639, 7.73, 23.954], [5.298, 7.774, 18.275], [10.47, 4.47, 18.676], [4.931, 4.33, 15.773], [1.358, 9.316, 18.046], [4.203, 4.227, 22.423], [6.792, 2.478, 23.521], [5.32, 9.475, 22.132], [6.702, 6.186, 17.708], [1.259, 6.122, 18.334], [9.91, 4.34, 16.674], [9.23, 7.732, 20.347], [9.172, 6.115, 18.43], [1.859, 1.141, 18.738], [0.389, 7.724, 23.948], [8.298, 5.74, 16.452], [5.643, 0.727, 23.946], [9.455, 7.722, 22.421], [5.636, 4.227, 23.952], [7.892, 9.47, 19.796], [4.209, 0.729, 22.42], [2.828, 7.723, 23.891], [6.787, 5.976, 23.524], [5.324, 2.479, 22.131], [8.068, 2.264, 19.788], [5.317, 5.978, 22.137], [2.762, 9.482, 19.716], [2.798, 9.474, 21.935], [2.765, 5.944, 19.749], [5.496, 4.358, 17.716], [6.853, 4.112, 19.37], [1.54, 9.471, 23.516], [7.514, 1.581, 17.832], [8.05, 9.474, 21.936], [3.091, 2.523, 19.782], [0.386, 4.222, 23.95], [9.46, 0.723, 22.418], [6.79, 9.475, 23.518], [3.867, 0.682, 20.32], [9.195, 9.198, 18.282], [1.536, 5.971, 23.52], [7.337, 3.822, 16.508], [5.616, 0.707, 18.139], [6.673, 7.661, 19.88], [2.197, 0.483, 16.127], [9.012, 2.457, 16.65], [7.268, 0.887, 11.979], [2.873, 2.559, 12.256], [0.615, 8.52, 12.026], [9.532, 6.928, 13.6], [3.919, 9.773, 15.503], [0.235, 10.414, 12.87], [8.248, 1.52, 15.063], [4.854, 7.793, 16.238], [9.731, 9.428, 14.168], [5.062, 6.302, 14.492], [5.497, 0.816, 16.058], [10.269, 0.743, 16.828], [1.514, 7.861, 20.138], [8.483, 9.673, 16.148], [8.945, 2.844, 11.749], [6.389, 2.708, 14.572], [4.58, 2.555, 18.31], [9.602, 4.451, 13.761]]}, "structure_after_r2SCAN": {"cell_angstrom": [10.5, 10.5, 29.0], "elements": "O Si O O Si O O O O O O O Si Si O O Si Si O O Si O O O O O O Si Si O Si Si O Si Si Si O Si O O O Si Si O O O O O Si Si O O Si Si O O O O O O Si O O O O Si O O O O Si O O O O Hf O O Hf O O O O O O O Hf O O O O O O Hf O O O O Hf O O O Hf Hf O O Hf Hf O O O O O O O O Hf O Hf O Hf Hf O Hf O Hf O Hf O Hf Hf O Hf O O Hf O Hf Hf O O Hf O Hf O O Zr O La O La La Zr O O O La O O O La O La O O", "tags": "111010100010011100000100100111111011000101011111000100100001010010110010122222112211112221212122112212111122211111121222122221212111212122211211111111111111111111111", "positions_angstrom": [[10.077, 2.615, 18.366], [5.086, 4.93, 11.636], [9.811, 0.436, 11.156], [10.174, 3.996, 5.046], [6.012, 0.187, 11.279], [6.128, 1.006, 5.524], [5.608, 1.121, 10.012], [4.032, 7.667, 8.148], [0.287, 7.834, 7.362], [8.171, 8.088, 7.712], [6.228, 9.114, 11.007], [9.475, 1.37, 5.438], [5.433, 10.312, 6.419], [3.431, 4.178, 9.379], [9.836, 8.52, 9.69], [8.038, 7.656, 12.126], [9.619, 8.668, 8.112], [2.504, 10.096, 6.68], [2.319, 4.42, 5.425], [2.261, 8.677, 5.878], [0.765, 8.012, 5.818], [6.944, 6.958, 9.762], [1.303, 0.606, 6.307], [10.314, 9.224, 5.207], [6.01, 3.83, 12.372], [5.412, 8.695, 6.101], [7.575, 3.194, 5.348], [1.599, 0.408, 17.198], [3.599, 9.574, 12.146], [3.096, 2.776, 10.104], [6.755, 7.573, 11.226], [8.573, 1.432, 11.016], [0.567, 2.008, 13.238], [4.936, 7.294, 6.844], [10.167, 3.298, 12.769], [0.806, 4.896, 10.519], [6.409, 2.52, 7.651], [6.594, 1.3, 8.712], [6.242, 6.45, 7.291], [3.911, 8.489, 13.269], [8.523, 5.543, 8.27], [0.529, 7.834, 10.536], [10.264, 0.127, 6.091], [8.04, 1.454, 9.463], [0.911, 4.016, 11.873], [3.708, 4.826, 12.506], [4.817, 4.76, 10.03], [5.67, 6.493, 11.885], [9.132, 2.937, 5.755], [0.816, 5.0, 5.679], [6.099, 10.469, 7.901], [2.214, 5.167, 9.842], [6.217, 2.586, 6.025], [9.75, 4.507, 8.144], [0.095, 6.299, 10.927], [9.269, 3.171, 7.359], [0.504, 5.069, 7.277], [4.152, 6.164, 5.967], [0.719, 6.55, 5.114], [3.653, 9.15, 10.568], [3.755, 4.588, 6.198], [2.369, 0.08, 12.515], [2.544, 9.824, 8.272], [3.454, 4.271, 7.761], [1.828, 7.708, 9.613], [7.463, 6.754, 8.283], [4.779, 0.306, 12.345], [10.293, 4.078, 9.579], [3.888, 0.28, 6.278], [4.923, 3.544, 5.699], [3.09, 8.573, 9.146], [9.679, 10.195, 7.554], [9.588, 0.599, 20.098], [3.233, 2.468, 21.69], [0.507, 2.46, 21.885], [4.637, 7.709, 22.181], [3.265, 0.711, 23.642], [8.517, 0.712, 23.642], [0.46, 7.764, 18.501], [4.515, 9.594, 17.939], [0.501, 5.956, 21.89], [8.511, 4.211, 23.656], [7.546, 6.116, 14.622], [9.695, 4.387, 20.101], [4.44, 4.273, 20.089], [4.579, 5.879, 18.042], [9.884, 4.207, 22.181], [3.261, 4.208, 23.651], [0.826, 0.705, 23.7], [9.671, 7.328, 15.776], [3.224, 5.954, 21.693], [7.034, 9.35, 17.817], [8.474, 5.954, 21.695], [8.159, 5.894, 19.628], [8.484, 2.47, 21.695], [0.507, 9.455, 21.882], [7.034, 0.674, 19.751], [4.404, 7.787, 19.827], [1.975, 2.459, 23.273], [8.514, 7.707, 23.646], [2.1, 4.005, 19.335], [6.072, 7.714, 23.71], [5.702, 7.741, 18.103], [10.875, 4.453, 18.429], [5.248, 4.237, 15.647], [1.745, 9.341, 17.8], [4.637, 4.211, 22.18], [7.226, 2.462, 23.278], [5.753, 9.459, 21.889], [7.087, 6.138, 17.554], [1.658, 6.111, 18.07], [10.294, 4.312, 16.448], [9.664, 7.705, 20.103], [9.569, 6.09, 18.18], [2.208, 1.173, 18.53], [0.822, 7.708, 23.705], [8.643, 5.679, 16.25], [6.077, 0.711, 23.703], [9.889, 7.705, 22.178], [6.07, 4.211, 23.709], [8.307, 9.44, 19.582], [4.643, 0.712, 22.177], [3.262, 7.707, 23.648], [7.221, 5.96, 23.281], [5.758, 2.463, 21.888], [8.477, 2.217, 19.556], [5.75, 5.962, 21.894], [3.152, 9.47, 19.486], [3.231, 9.458, 21.692], [3.153, 5.928, 19.503], [5.878, 4.317, 17.567], [7.284, 4.062, 19.178], [1.974, 9.455, 23.273], [7.915, 1.497, 17.612], [8.483, 9.458, 21.693], [3.476, 2.511, 19.556], [0.82, 4.206, 23.707], [9.894, 0.707, 22.175], [7.224, 9.459, 23.275], [4.286, 0.663, 20.06], [9.578, 9.168, 18.05], [1.97, 5.955, 23.277], [7.682, 3.771, 16.358], [5.984, 0.677, 17.978], [7.095, 7.63, 19.688], [2.578, 0.596, 15.935], [9.381, 2.448, 16.419], [7.322, 0.873, 11.95], [2.935, 2.579, 12.288], [0.729, 8.531, 11.949], [9.642, 6.937, 13.444], [4.236, 9.748, 15.364], [0.315, 10.429, 12.774], [8.6, 1.515, 14.829], [5.303, 7.817, 16.059], [9.808, 9.386, 14.004], [5.276, 6.217, 14.427], [5.907, 0.739, 15.877], [10.62, 0.729, 16.602], [1.926, 7.836, 19.874], [8.702, 9.714, 16.001], [8.986, 2.832, 11.724], [6.698, 2.668, 14.391], [4.977, 2.519, 18.107], [9.619, 4.386, 13.775]]}, "run_times": ["melt and quench of 2 cells with the learned potential PET-MAD, 64 runs (165 atoms): 2,070 to 5,464 s each on 4 vCPUs (AMD EPYC, Intel Xeon).", "r²SCAN relaxation, 128 runs (165 atoms): 116 to 907 s each on 16 vCPUs (AMD EPYC, Intel Xeon).", "HSE06 single point, 4 runs (165 atoms): 551 to 879 s each on 16 vCPUs (AMD EPYC, Intel Xeon)."]}